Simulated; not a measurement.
{"formula": "SbO(AsO4)", "space_group": "P2_12_12_1", "property": "surface energy and band edges", "of": {"face": "(0 1 0)", "termination": "O, with OAs at 1.59 Å, half a plane of O at 1.80 Å, O at 2.80 Å, Sb at 3.15 Å, O at 3.36 Å and O at 4.40 Å beneath it as cut"}, "method": {"name": "r²SCAN on a slab, with HSE06 for the band edges that are marked so", "program": "dft", "known_error": "In our tests on ten faces, ionisation energies were on average 0.4 eV off in HSE06 and 0.8 in r²SCAN, and up to 1.1 and 1.7 too low (MgO), and seven faces' affinities 0.3 and 0.4 eV off on average, and up to 0.9 and 1.2; the surface energy is untested."}, "notes": ["The band edges are the crystal's own, and leave out the face's states in the gap.", "The cut isn't flat, but goes round some atoms.", "The cut breaks 8.8 Sb–O (2.00 to 2.01 Å) bonds per nm², for the two new faces together.", "The slab is bare and stoichiometric. A learned potential (PET-OMat) chose its cut and starting positions, from which r²SCAN relaxed it, with its middle held. A reconstruction may have been missed.", "The values leave out spin–orbit coupling.", "The remaining notes are on the crystal's structure and ground state.", "The gap in r²SCAN is typically 20 to 30% too narrow, by our tests."], "caution": "Some of these results are doubtful; see the notes after them.", "structure": {"cell": {"a": 4.923, "b": 8.789, "c": 9.215}, "sites": [["Sb", "4a", 0.1171, 0.152, 0.3972], ["As", "4a", 0.1069, 0.5291, 0.7879], ["O", "4a", 0.0503, 0.5011, 0.9675], ["O", "4a", 0.0797, 0.8243, 0.0283], ["O", "4a", 0.1778, 0.6123, 0.2454], ["O", "4a", 0.1869, 0.0201, 0.8061], ["O", "4a", 0.2226, 0.706, 0.7494]], "relaxed_in": "r²SCAN", "starting_structure": "a calculated one from the Materials Project", "slab": {"atoms": 84, "thickness_A": 26.4, "surface_cell": {"a": 4.92, "b": 9.21, "gamma": 90.0}}}, "values": {"surface_energy_J_per_m2": 1.2, "ionisation_energy_eV": 11.5, "electron_affinity_eV": 8.68, "ionisation_energy_hse06_eV": 12.81, "electron_affinity_hse06_eV": 8.84, "gap_at_face_eV": 0.35, "filled_surface_states_above_valence_top_eV": 2.47, "tensile_surface_stress_averaged_over_directions_N_per_m": 0.0, "outer_atoms_move_out_from_slab_middle_A": {"O": 0.24}}, "ground_state": {"method": "r²SCAN", "program": "dft", "energy_above_hull_meV_per_atom": 0, "magnetic_order": "none"}, "notes_on_the_results": {"notes": ["Relaxing moves O atoms by up to 2.7 Å, so the values are of a face that has rearranged, and may no longer end as it was cut.", "The surface energy isn't converged with thickness: a thinner slab gives 1.33 J/m².", "HSE06 changes the step in potential across the face by 0.4 eV, far more than usual, so its band edges are less sure.", "The surface stress isn't converged with thickness: a thinner slab gives 0.4 N/m.", "Another cut of this face, which the learned potential puts about as low or lower, wasn't calculated to the end or failed a check.", "The remaining notes are on the crystal's structure and ground state.", "Only estimates put some other structures of this formula higher, so one may still be lower. They rest partly on a stored DFT result in the DFT code's r²SCAN+rVV10, shifted by a fit to the scale of the DFT code's r²SCAN, and partly on a structure that a learned potential relaxed, and DFT didn't."]}, "run_times": {"this_property": ["The learned potential PET-OMat, first guess at the structure, which DFT may not use (28 atoms): 13 s on 4 vCPUs (Intel Xeon).", "The learned potential PET-OMat, screening and relaxations of candidate slabs, 3 runs (at most 128 atoms): from 3.3 min (1 face) to 12 min (13 faces) on 16 vCPUs, summing to 20 min.", "r²SCAN relaxation in a fixed cell, 8 runs (cell with vacuum): from 32 s (56 atoms, 8 k-points, 7 steps) to 3.7 min (84 atoms, 15 k-points, 8 steps) on 16 vCPUs (AMD EPYC), summing to 12 min.", "r²SCAN single point, 12 runs: from 13 s (56 atoms, 6 k-points, cell with vacuum) to 2.7 min (84 atoms, 55 k-points, cell with vacuum) on 16 vCPUs (AMD EPYC), summing to 10 min.", "r²SCAN single point, 2 runs (28 atoms, 45 k-points): 22 to 24 s each on 4 vCPUs (AMD EPYC).", "r²SCAN single point with band energies, 3 runs (84 atoms, cell with vacuum): from 1.8 min (15 k-points, bands at 22 k-points) to 3.4 min (55 k-points, bands at 18 k-points) on 16 vCPUs (AMD EPYC), summing to 7.3 min.", "r²SCAN single point with band energies (28 atoms, 45 k-points, bands at 1 k-point): 26 s on 4 vCPUs (AMD EPYC).", "HSE06 single point with band energies (28 atoms, 45 k-points, bands at 1 k-point): 60 s on 16 vCPUs (AMD EPYC).", "HSE06 single point, 3 runs (56 atoms, cell with vacuum): from 97 s (6 k-points) to 4.0 min (10 k-points) on 16 vCPUs (AMD EPYC), summing to 8.7 min.", "Together these used 16 vCPU-hours.", "These runs were for 4 cuts of its faces together."]}}